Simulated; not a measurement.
{"formula": "Rb8Br5Cl3", "space_group": "R-3m", "property": "effective masses", "method": {"name": "r²SCAN+rVV10 without spin–orbit coupling or phonons, as the bare bands' conductivity masses, averaged over each edge's carriers at 300 K", "program": "The DFT code and BoltzTraP2 26.3.1", "known_error": "We have no test on bands as narrow as its holes', whose masses depend strongly on the functional, and whose real carriers often hop as small polarons, while in our tests the electrons' masses of 12 semiconductors were 8% off HSE06's."}, "notes": ["A carrier's mass is the harmonic mean over directions.", "The distance to the next band is the least at one k-point, among the states within 0.1 eV of the edge.", "Spin–orbit coupling splits a degenerate valence top, and can make the holes' density-of-states mass lighter.", "The remaining notes are on the crystal's structure and ground state.", "The gap of a halide in r²SCAN+rVV10 is typically 25 to 35% too narrow, by our tests."], "values": {"electron_mass_mₑ": 0.4, "electron_density_of_states_mass_mₑ": 0.4, "effective_density_of_conduction_states_at_300_K_per_cm3": 6.3e+18, "conduction_bottom_at": "Γ", "distance_to_the_next_conduction_band_eV": 1.01, "hole_mass_mₑ": 6.7, "hole_masses_by_direction_mₑ": {"in the ab plane": 5.5, "along c": 12}, "hole_density_of_states_mass_mₑ": 7.9, "effective_density_of_valence_states_at_300_K_per_cm3": 5.6e+20, "valence_top_at": "Γ", "distance_to_the_next_valence_band_eV": 0.0}, "structure": {"cell": {"a": 9.524, "c": 23.336}, "sites": [["Rb", "6c", 0, 0, 0.254], ["Rb", "18h", 0.1639, 0.8361, 0.5861], ["Br", "3a", 0, 0, 0], ["Br", "3b", 0, 0, 0.5], ["Br", "9d", 0.5, 0, 0.5], ["Cl", "9e", 0.5, 0, 0]], "relaxed_in": "r²SCAN+rVV10", "starting_structure": "a calculated one from the Alexandria database"}, "ground_state": {"method": "r²SCAN+rVV10", "program": "dft", "energy_above_hull_meV_per_atom": 8, "magnetic_order": "none"}, "notes_on_the_results": {"notes": ["Two bands meet at the valence top, to within 5 meV."]}, "run_times": {"this_property": ["r²SCAN+rVV10 single point with band energies, 5 runs (16 atoms, 16 k-points): from 8 s (bands at 16 k-points) to 47 s (bands at 320 k-points) on 16 vCPUs, summing to 1.8 min.", "BoltzTraP2, band interpolation and Boltzmann transport (16 atoms, 15 bands, 131 irreducible k-points): 6 s on 4 vCPUs (AMD EPYC).", "Together these used 28 vCPU-minutes."]}}